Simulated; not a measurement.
{"formula": "BaCO3", "space_group": "Pnma", "property": "point defect", "of": {"defect": "O vacancy", "site": ["O", "8d", 0.0825, 0.0406, 0.8163]}, "method": {"name": "r²SCAN supercell at one k-point, searched from several starting structures in PBEsol, corrected for its size, and set against HSE06's band edges", "program": "VASP 6.6.1, with our DFT code for the band edges and the permittivity, and pydefect 0.10.1 for the correction", "known_error": "Seven anion vacancies' levels were 0.6 eV from measured ones on average; formation energies were 0.5 eV off for Schottky and Frenkel pairs, nearly all in halides, and a like calculation of neutral oxygen vacancies was 0.8 eV off."}, "notes": ["Charges from +2 to −2 were calculated, in a supercell of 80 atoms whose images lie 11.0 Å apart. There, at one mean-value k-point, away from Γ, VASP relaxed nine defect structures with PBEsol, and then, with r²SCAN, the best at each charge that the defect held. A relaxation stops, often at its first step in the second functional, once it is predicted to gain under 4 meV more in the first or 8 meV in the second, and that gain is counted. One that runs out of steps may have up to 50 meV left. The size correction (after Kumagai and Oba) uses a static permittivity of 6.9 to 7.8 by axis. Of two sites it is on the one that is lowest at a charge of +2, by 0.07 eV in PBEsol. Its other charges were started only there, and on another site its levels may differ.", "The remaining notes are on the crystal's structure and ground state.", "The gap in r²SCAN is typically 20 to 30% too narrow, by our tests."], "caution": "Some of these results are doubtful; see the notes after them.", "values": {"host_band_gap_eV": 6.27, "stable_charges": [2, 1, 0, -1], "transition_levels": [{"charges": "+2/+1", "above_valence_band_eV": 1.48, "below_conduction_band_eV": 4.8}, {"charges": "+1/0", "above_valence_band_eV": 2.52, "below_conduction_band_eV": 3.75}, {"charges": "0/-1", "above_valence_band_eV": 5.88, "below_conduction_band_eV": 0.4}], "formation_energy_with_fermi_level_at_valence_band_top_eV": {"+2": -2.52, "+1": -1.04, "0": 1.48, "-1": 7.35}, "formation_energy_with_fermi_level_in_mid_gap_eV": 1.48, "growth_for_these_energies": {"favours_the_defect": "most", "chemical_potentials_from_elements_at_0_K_eV": {"O": -3.37}, "in_equilibrium_with": ["elemental C", "solid BaO from the Materials Project"]}, "opposite_growth": {"chemical_potentials_from_elements_at_0_K_eV": {"O": -1.1}, "in_equilibrium_with": ["O₂ gas at 1000 K and 1 bar"], "adds_to_formation_energy_eV": 2.27}, "unpaired_electrons": {"+2": 0, "+1": 1, "0": 0, "-1": 1}, "capture_of_a_carrier": {"charge_before": 1, "captures": "electron", "zero_phonon_line_eV": 3.75, "relaxation_energy_eV": 1.62, "mean_phonon_energy_meV": 103, "huang_rhys_factor": null, "classical_barrier_to_nonradiative_capture_eV": 0.7, "emission_peak_if_radiative_eV": 2.13, "emission_width_at_300_K_eV": 0.98}}, "structure": {"cell": {"a": 6.396, "b": 5.332, "c": 8.948}, "sites": [["Ba", "4c", 0.2458, 0.25, 0.0838], ["C", "4c", 0.0823, 0.25, 0.7441], ["O", "4c", 0.0892, 0.25, 0.6001], ["O", "8d", 0.0825, 0.0406, 0.8163]], "relaxed_in": "r²SCAN", "starting_structure": "a measured one from the Crystallography Open Database"}, "ground_state": {"method": "r²SCAN", "program": "our DFT code", "energy_above_hull_meV_per_atom": 0, "magnetic_order": "none"}, "notes_on_the_results": {"notes": ["Aligned by the mean electrostatic potential, HSE06's valence-band top lies 0.88 eV below r²SCAN's, and its conduction-band bottom 0.43 eV above r²SCAN's, whose gap is 4.96 eV with the supercell's settings. Unless it is said below, a deep level stays put while those edges move, so its depth changes by that edge's shift.", "At a charge of +2, its nearest C (at first 1.29 Å away) moves about 0.35 Å outwards. At a charge of +1, with one unpaired electron and 96% of the atoms' spin on one C and two O, its nearest C (at first 1.29 Å away) moves by under 0.05 Å on average. At a charge of 0, its nearest C (at first 1.29 Å away) moves about 0.2 Å inwards. At a charge of −1, with one unpaired electron and 48% of the atoms' spin on one C, its nearest C (at first 1.29 Å away) moves about 0.2 Å inwards.", "At a charge of +1 the defect can capture an electron from the conduction-band bottom, which frees 3.75 eV. The atoms then move, by 4.5 amu^½ Å in mass-weighted distance, and give 1.62 eV to phonons, so the emission peaks at 2.13 eV. Of that relaxation, 0.44 eV is the correction for the cell's size, mostly for the ions' polarisation beyond it. The motion and its forces are only those within the cell. By the forces that set off that motion, the phonons' mean energy is 103 meV, and so the Huang–Rhys factor is 16. That makes the band 0.96 eV wide at half its height in the cold, and 0.98 eV at 300 K. The two states' parabolas cross 0.70 eV up, which is the classical barrier to capture without light. Any error in HSE06's gap passes into these energies. Stiff modes rule the phonons' mean energy, and far softer ones the atoms' motion, so that Huang–Rhys factor can't be trusted. The electron is taken from its band's edge, though by this method it first traps itself in this crystal, by 1.01 eV, which would lower the zero-phonon line by as much. In our tests in GaN, this method's emission peaks were 0.15 to 0.9 eV too low.", "O₂ is taken as no richer than at 1000 K and 1 bar, and all else is at 0 K. With the Fermi level less than 1.26 eV above the valence-band top its energy is below zero, so it would form until it had pushed the Fermi level back.", "The level (0/−1) lies inside r²SCAN's own conduction band, and would leave the gap if it moved with that edge to HSE06's. By this method, the last electron at a charge of −1 is bound hardly more deeply, if at all, than one that traps itself in the perfect crystal, which gains 1.01 eV with its self-interaction avoided. So it may belong or pass to the host, and that charge may not be stable. HSE06 often makes so wide a gap too narrow, by a few tenths of an eV or, in the widest, by over 2 eV, so levels may lie further from one edge or both than is given, and one just inside the true gap may be missed. The edges' error also passes into the formation energies of charged states, and of those with a shallow or localised carrier."]}, "run_times": {"this_property": ["Our DFT code, r²SCAN single point (20 atoms, 36 k-points): 11 s on 4 vCPUs (AMD EPYC).", "Our DFT code, HSE06 single point (20 atoms, 24 k-points): 39 s on 16 vCPUs (AMD EPYC).", "Our DFT code, r²SCAN single point with band energies (20 atoms, 90 k-points, bands at 4 k-points): 13 s on 4 vCPUs (AMD EPYC).", "Our DFT code, r²SCAN DFPT Γ-point phonons, permittivity and Born charges with their ground state (20 atoms, 36 k-points, further k-points of its own for the field's response): 31 s on 16 vCPUs (AMD EPYC).", "pydefect, finite-size charge corrections, 12 runs: 2 s each on 4 vCPUs, summing to 24 s.", "Its runs, timed or not, include those on the perfect crystal, and any on an element, but not those behind its hull of competing phases."]}}